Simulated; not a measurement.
{"formula": "Sn(AsO4)F", "space_group": "Pnma", "property": "band gap under pressure", "method": {"name": "r²SCAN, from cells of slightly less and more volume with the shape and atoms relaxed, at 0 K", "program": "dft", "known_error": "In our tests of r²SCAN on nine mostly stiff crystals without moments, the gap's dE/d ln V was on average 1.0 eV from the measured one and its dE/dP 7 meV per GPa, though a soft crystal's error per GPa can be many times that."}, "notes": ["The slopes leave out spin–orbit coupling, which can change them.", "The remaining notes are on the crystal's structure and ground state.", "The gap in r²SCAN is typically 20 to 30% too narrow, by our tests."], "values": {"gap_slope_with_pressure_meV_per_GPa": 47.7, "gap_slope_with_log_volume_eV": -1.85, "least_direct_gap_slope_with_log_volume_eV": -1.85, "hydrostatic_bulk_modulus_GPa": 38.8}, "structure": {"cell": {"a": 7.867, "b": 6.596, "c": 7.503}, "sites": [["Sn", "4c", 0.1234, 0.25, 0.2479], ["As", "4c", 0.3732, 0.25, 0.8711], ["O", "4c", 0.0532, 0.25, 0.5062], ["O", "4c", 0.1934, 0.25, 0.9911], ["O", "8d", 0.1262, 0.5519, 0.2312], ["F", "4c", 0.3732, 0.25, 0.3324]], "relaxed_in": "r²SCAN", "starting_structure": "a guess, made by putting other elements into another crystal's structure, and relaxing or resizing it with learned potentials"}, "ground_state": {"method": "r²SCAN", "program": "dft", "energy_above_hull_meV_per_atom": 0, "band_gap_eV": 3.0, "band_gap_with_spin_orbit_eV": 3.01, "magnetic_order": "none"}, "notes_on_the_results": {"notes": ["With 2% less and more volume (steps of 0.02 in ln V), and the shape and atoms relaxed, the pressure changes by +0.82 and −0.74 GPa, which is a bulk modulus of 38.8 GPa. Each 1% of volume changes a by 0.12%, b by 0.02% and c by 0.86%.", "The r²SCAN gap changes by +35 meV when squeezed and by −39 meV when stretched, so dE/d ln V is −1.85 eV and dE/dP is 47.7 meV per GPa.", "The gap stays direct, so the least direct gap has nearly the same slope."]}, "run_times": {"this_property": ["r²SCAN relaxation in a fixed cell, 6 runs (28 atoms, 120 k-points): from 18 s (2 steps) to 37 s (5 steps) on 16 vCPUs (AMD EPYC), summing to 2.7 min.", "r²SCAN single point with band energies, 3 runs (28 atoms, 36 k-points): from 10 s (bands at 46 k-points) to 10 s (bands at 30 k-points) on 16 vCPUs (AMD EPYC), summing to 30 s.", "Together these used 51 vCPU-minutes."]}}